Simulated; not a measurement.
{"formula": "ZnMnF4", "space_group": "C2/c", "property": "magnetocrystalline anisotropy and orbital moments", "method": {"name": "r²SCAN with spin–orbit coupling, in the projected form, by second variation, without the spins' canting", "program": "dft", "known_error": "On insulators with first-row d³ or high-spin d⁵ ions in our tests, it missed the measured anisotropy by up to 0.35 meV per magnetic atom. On eight of those in the DFT code, second variation missed by up to 0.13 meV, which was half of that crystal's measured value, and gave the wrong sign for one with a tiny anisotropy. r²SCAN has no unique form for spins that can tilt. On 60 random magnets with small cells, in the DFT code but with older PAW data and coarser k-meshes, the spin–orbit part in its multicollinear form, which we trust less, differed from the projected form's by a median of 21%, and had the other sign for 6."}, "notes": ["These values belong to the calculated collinear order, which may well not be the real one, and another order would have others.", "In the calculated order, spins are opposed in all of the Mn–Mn pairs at 3.68 Å and in none at 5.12 Å. The real crystal's pattern can be another.", "Spin–orbit coupling is added to the collinear state by second variation. In r²SCAN the spin moments within atomic spheres are Mn ±4.24 μB. This calculation leaves out the U, so its moments and gap differ from the ground state's. Without spin–orbit coupling, and on a rough k-mesh, the gap is about 2.7 eV.", "The anisotropy is for 0 K, and includes the dipolar energy.", "The remaining notes are on the crystal's structure and ground state.", "In our tests on five chlorides and bromides, the gap in r²SCAN with a U was up to 1.5 eV too narrow. We have tested no fluoride, whose gap may be several eV too narrow.", "r²SCAN+U can choose the wrong magnetic order, or give one to a crystal that really has none."], "caution": "Some of these results are doubtful; see the notes after them.", "structure": {"cell": {"a": 11.103, "b": 5.286, "c": 5.118, "beta": 112.08}, "sites": [["Zn", "4e", 0, 0.2046, 0.25], ["Mn", "4c", 0.25, 0.25, 0], ["F", "8f", 0.1116, 0.0738, 0.6484], ["F", "8f", 0.1366, 0.4216, 0.2167]], "relaxed_in": "r²SCAN+U (U = 1.7 eV on Mn)", "starting_structure": "a calculated one from the Alexandria database"}, "values": {"anisotropy_constant_MJ_per_m3": 0.11, "anisotropy_energy_meV_per_magnetic_atom": 0.046, "easy_axis": "[1 0 0.90]", "hard_axis": "b", "direction_is_clear_of_the_known_error": false}, "ground_state": {"method": "r²SCAN+U", "program": "dft", "energy_above_hull_meV_per_atom": 50, "magnetic_order": "antiferromagnetic"}, "notes_on_the_results": {"notes": ["The easiest direction comes out as [1 0 0.90]. Spins along [−0.02 0 1] cost 0.046 meV per magnetic atom more, and along b, the hardest, 0.055. The barrier between the first two is K = 0.105 MJ/m³. K is less than semilocal functionals usually miss by in an insulator, so which direction is easier isn't settled.", "In meV per magnetic atom, the energy along [−0.02 0 1] less that along [1 0 0.90] is made of +0.0071 from spin–orbit coupling in second variation and +0.0385 from the dipolar fields between the atoms (without a sample's shape). Half the change in each element's spin–orbit energy is Zn −0.0001, Mn +0.0077, F −0.0004. That splits what two elements cause together equally between them, and would add up to the first part if second order were exact.", "Orbital moments projected on orthogonalised (Löwdin) atomic orbitals are all under 0.002 μB.", "The dipolar part is summed over the spin density of the run without spin–orbit coupling. It leaves out each atom's field on itself, taking an atom to be all the points that lie nearest to it. With touching spheres as the atoms, it would be +0.0380 meV per magnetic atom, in place of +0.0385.", "In its projected form, r²SCAN sees the spin density only along the direction that is being tested, so a tilt of the spins away from that direction has no exchange field. Symmetry lets the spins cant when they lie along some of these directions. The projected form leaves out the energy of that canting, which can exceed the whole anisotropy, and reverse its sign. Second variation in the multicollinear form, which includes canting but can also give an ion a false anisotropy, above all one of spin ½, would make the whole energy along [−0.02 0 1] less that along [1 0 0.90] +0.050 meV per magnetic atom, in place of +0.046.", "The finest k-mesh has 480 points, with a smearing of 0.05 eV. The directions are compared by their free energies at that smearing. The PAW data and the cutoff, of 627 eV, are the defaults of the DFT code.", "The remaining notes are on the crystal's structure and ground state.", "Another structure of this formula, one from Alexandria in space group P2_1/c, lies 47 meV per atom below the crystal."]}, "run_times": {"this_property": ["r²SCAN single point (12 atoms, 60 k-points, spin-polarised): 13 s on 4 vCPUs (Intel Xeon).", "NumPy and SciPy, dipolar sum over the spin density: 7 s on 4 vCPUs (Intel Xeon).", "r²SCAN single point with force-theorem magnetic anisotropy, continued from the converged state, 2 runs (12 atoms, 60 k-points, 480-point k-mesh for the non-self-consistent bands, spin-polarised): 2.4 to 3.2 min each on 4 vCPUs (Intel Xeon).", "Together these used 24 vCPU-minutes."]}}